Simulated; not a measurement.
{"formula": "Te", "space_group": "P3_121", "property": "a dopant's or impurity's charge states, levels and formation energy", "of": {"defect": "O on Te's site"}, "series": ["Guests on Te's site in Te (P3_121)", "O on Te's site in different crystals"], "results": {"r²SCAN+rVV10": {"method": {"name": "r²SCAN+rVV10 supercell at one k-point, searched from several starting structures in PBEsol, corrected for its size, and set against HSE06's band edges, with the energies of the states that are stable or nearly so from a larger supercell of 117 atoms at four k-points", "program": "VASP 6.6.1 for the supercells and the alignment of the band edges, and our DFT code for the host's permittivities, gap in HSE06 and competing phases, with our own scripts for the search, the relaxations and the size correction", "known_error": "As it's run here, against 16 measured levels of s and p elements on a site (12 in Si or Ge), this method was 0.09 eV off on average, or 7% of the gap (34% at worst), where guessing mid-gap is 31% off. That passed our mark. It gave no value for 2 more. For impurities of all sorts it missed our pass mark in Ge, since it lacked over a fifth of the levels and it often mistook the change from one guest to another: 29 levels were 24% of the gap off on average, and mostly too high. The tests of the method as it's run here weren't blind: the calculation, and our rules for which values count, were refined after results on those cases had been seen, though nothing was fitted to them. Formation energies were checked only for 8 interstitial 3d metals in Si, and were 0.43 eV (16%) from measured ones on average, and mostly too low.", "formation_energies": "They are VASP's, all raised by 0.14 eV, which is our DFT code's difference from it on single points at a charge of 0, each with its own elements. That is because VASP's PAW files here are lighter."}, "values": {"host_band_gap_in_HSE06_eV": 0.61, "stable_charges": [0, -2], "transition_levels": [{"charges": "0/-2", "above_valence_band_eV": 0.46, "below_conduction_band_eV": 0.15}], "formation_energy_with_fermi_level_at_valence_band_top_eV": {"+2": 2.37, "+1": 2.23, "0": 1.57, "-1": 2.19, "-2": 2.49}, "formation_energy_with_fermi_level_in_mid_gap_eV": 1.57, "growth_for_these_energies": {"favours_the_defect": "most", "chemical_potentials_from_elements_at_0_K_eV": {"O": -1.68, "Te": 0.0}, "in_equilibrium_with": ["solid TeO₂ from the Materials Project"]}}, "bader_charges": {"method": "Bader's partition of r²SCAN+rVV10's density in our DFT code, on VASP's structures and spins, in units of e. They are usually much smaller than formal charges.", "by_the_cell's_charge": {"0": {"guest": -1.1, "atom_that_it_replaces": 0.02, "nearest_neighbours": [{"element": "Te", "count": 2, "mean_charge": 0.57, "in_the_perfect_crystal": -0.01}]}, "−2": {"guest": -1.11, "atom_that_it_replaces": 0.02, "nearest_neighbours": [{"element": "Te", "count": 2, "mean_charge": 0.53, "in_the_perfect_crystal": 0.0}]}}}, "second_code": {"method": "Our DFT code repeated the stable states in r²SCAN+rVV10 as single points on VASP's structures and spins, with its own PAW files and its own energies of the elements. It then searched each for a lower electronic state, with the spin free and the atoms held. The structures, the band edges, any change in a larger supercell and any hydrogen-like estimate are taken from the first calculation, so those aren't checked.", "levels_above_valence_band": {"(0/−2)": {"VASP_eV": 0.46, "dft_eV": 0.48, "difference_as_percent_of_the_gap": 2.6}}, "formation_energy_from_the_elements_in_mid_gap": {"VASP_eV": -0.25, "dft_eV": -0.11, "difference_as_percent": 54.6}, "search_by_charge": {"0": "It found no state more than 0.05 eV lower.", "−2": "It found no state more than 0.05 eV lower."}}}, "HSE06": {"method": {"name": "HSE06 supercell at one k-point, with the atoms relaxed from where r²SCAN+rVV10 left them after a search in PBEsol, and corrected for its size, with r²SCAN+rVV10's changes of energy in a larger supercell of 117 atoms at four k-points", "program": "Our DFT code, after the semilocal runs in VASP 6.6.1, with our own scripts for the search, the relaxations and the size correction", "known_error": "As it's run here, against 18 measured levels of s and p elements on a site (13 in Si or Ge), this method was 0.08 eV off on average, or 9% of the gap (36% at worst), and mostly too high, where guessing mid-gap is 32% off. That passed our mark. For impurities of all sorts it missed our pass mark in Ge, since it lacked over a fifth of the levels and it often mistook the change from one guest to another: 30 levels were 24% of the gap off on average, and mostly too high. The tests of the method as it's run here weren't blind: the calculation, and our rules for which values count, were refined after results on those cases had been seen, though nothing was fitted to them."}, "values": {"host_band_gap_eV": 0.61, "stable_charges": [0, -2], "transition_levels": [{"charges": "0/-2", "above_valence_band_eV": 0.51, "below_conduction_band_eV": 0.11}]}}, "DD-RSH-CAM": {"method": {"name": "DD-RSH-CAM supercell at one k-point, with the atoms relaxed from where r²SCAN+rVV10 left them after a search in PBEsol, and corrected for its size, with r²SCAN+rVV10's changes of energy in a larger supercell of 117 atoms at four k-points", "program": "Our DFT code, after the semilocal runs in VASP 6.6.1, with our own scripts for the search, the relaxations and the size correction", "known_error": "As it's run here, against 16 measured levels of s and p elements on a site (13 in Si or Ge), this method was 0.10 eV off on average, or 10% of the gap (42% at worst), and mostly too high, where guessing mid-gap is 31% off. That passed our mark. It gave no value for 2 more. For impurities of all sorts it missed our pass mark in Ge, since it lacked over a fifth of the levels and it often mistook the change from one guest to another: 30 levels were 23% of the gap off on average, and mostly too high. The tests of the method as it's run here weren't blind: the calculation, and our rules for which values count, were refined after results on those cases had been seen, though nothing was fitted to them."}, "values": {"host_band_gap_eV": 0.41, "stable_charges": [0, -2], "transition_levels": [{"charges": "0/-2", "above_valence_band_eV": 0.36, "below_conduction_band_eV": 0.05}]}}}, "formation_energy_from_the_elements_in_mid_gap": {"about": "The guest comes from its element at 0 K, and any atom that it replaces returns to its own, so no compound limits their chemical potentials. The Fermi level is in the middle of HSE06's gap, and each method has its own lowest charge there. The elements have r²SCAN's structures and magnetic orders in each method, but for weak moments and moves worth under 0.05 eV, and any change that r²SCAN found in a larger supercell is added in each. Unless it's noted otherwise, the r²SCAN and rev-vdW-DF2 values are VASP's, shifted by our DFT code's difference from it on single points in r²SCAN. The HSE06 value comes from the same code and supercells as its levels, with no dispersion forces. The rev-vdW-DF2 value comes from single points in VASP on r²SCAN's structures and spins, at each charge within 0.5 eV of the lowest in r²SCAN. HSE06's and rev-vdW-DF2's formation energies haven't been checked against measurements.", "r²SCAN+rVV10": {"program": "VASP, shifted towards our DFT code", "charge": 0, "energy_eV": -0.11}, "HSE06": {"program": "our DFT code", "charge": 0, "energy_eV": 0.07, "by_charge_with_fermi_level_at_valence_band_top_eV": {"0": 0.07, "−2": 1.07}}, "rev-vdW-DF2": {"program": "VASP, shifted towards our DFT code", "charge": 0, "energy_eV": -0.24}, "agreement": {"on_the_sign": "too near zero to tell", "spread_eV": 0.31, "spread_as_percent_of_the_mean_size": 221}}, "explaining_quantities": {"about": "These are for the first supercell, and the charges that came out stable, except those whose energy is only an estimate. Each functional relaxes from the last one's structure, and stops once it's predicted to gain under 8 meV more (16 in r²SCAN, after its first step), so distances may be a few hundredths of an Å off its own minimum, or still the last one's. One k-point can split bonds that should be equal, by as much as 6% for a soft centre in a narrow gap, and so a splitting of that size doesn't show a real distortion. A guest's move off its site may be false too. Orbitals are Kohn–Sham ones at the supercell's one k-point, which misses the band edges, and count from that functional's own valence-band top with no correction for the cell's charge, so they aren't transition levels. The nearest atoms needn't all be bonded.", "host_band_edges_on_r²SCAN+rVV10's_structure_with_the_mean_potentials_aligned": {"r²SCAN+rVV10": {"valence_band_top_eV": 0.0, "conduction_band_bottom_eV": 0.29}, "HSE06": {"valence_band_top_eV": -0.22, "conduction_band_bottom_eV": 0.39}}, "host_static_permittivity_in_r²SCAN_principal_values": [36.9, 36.9, 52.2], "r²SCAN+rVV10": {"moments_and_shares": "within VASP's atomic spheres", "nearest_atoms_of_the_replaced_atom_Å": {"Te": [2.82, 2.87, 3.46, 3.48, 3.5, 3.51]}, "by_charge": {"0": {"nearest_atoms_Å": {"Te": [2.03, 2.03, 3.49, 3.84, 3.89, 4.01]}, "guest_off_its_site_Å": 1.04, "largest_move_of_a_host_atom_Å": 0.41, "the_cell's_moment_μB": 0, "highest_filled_orbital": {"eV": -0.26, "percent_on_the_guest": 2}, "lowest_empty_orbital": {"eV": 0.57, "percent_on_the_guest": 7}}, "-2": {"nearest_atoms_Å": {"Te": [1.91, 2.29, 3.39, 3.43, 3.54, 3.99]}, "guest_off_its_site_Å": 1.19, "largest_move_of_a_host_atom_Å": 0.47, "the_cell's_moment_μB": 0, "highest_filled_orbital": {"eV": -0.14, "percent_on_the_guest": 7}, "lowest_empty_orbital": {"eV": 0.68, "percent_on_the_guest": 0}}}}, "HSE06": {"moments_and_shares": "Hirshfeld's and Voronoi's, in our DFT code", "nearest_atoms_of_the_replaced_atom_Å": {"Te": [2.79, 2.83]}, "by_charge": {"0": {"nearest_atoms_Å": {"Te": [2.01, 2.01]}, "guest_off_its_site_Å": 1.01, "largest_move_of_a_host_atom_Å": 0.42, "the_cell's_moment_μB": 0, "highest_filled_orbital": {"eV": -0.29, "percent_on_the_guest": 2}, "lowest_empty_orbital": {"eV": 1.0, "percent_on_the_guest": 8}}, "-2": {"nearest_atoms_Å": {"Te": [1.89, 2.32]}, "guest_off_its_site_Å": 1.2, "largest_move_of_a_host_atom_Å": 0.47, "the_cell's_moment_μB": 0, "highest_filled_orbital": {"eV": -0.07, "percent_on_the_guest": 6}, "lowest_empty_orbital": {"eV": 1.18, "percent_on_the_guest": 0}}}}, "DD-RSH-CAM": {"moments_and_shares": "Hirshfeld's and Voronoi's, in our DFT code", "nearest_atoms_of_the_replaced_atom_Å": {"Te": [2.81, 2.86, 3.47, 3.49, 3.51, 3.51]}, "by_charge": {"0": {"nearest_atoms_Å": {"Te": [2.0, 2.01, 3.5, 3.87, 3.93, 4.01]}, "guest_off_its_site_Å": 1.04, "largest_move_of_a_host_atom_Å": 0.43, "the_cell's_moment_μB": 0, "highest_filled_orbital": {"eV": -0.29, "percent_on_the_guest": 2}, "lowest_empty_orbital": {"eV": 0.75, "percent_on_the_guest": 7}}, "-2": {"nearest_atoms_Å": {"Te": [1.89, 2.29, 3.43, 3.47, 3.51, 4.0]}, "guest_off_its_site_Å": 1.21, "largest_move_of_a_host_atom_Å": 0.48, "the_cell's_moment_μB": 0, "highest_filled_orbital": {"eV": -0.12, "percent_on_the_guest": 4}, "lowest_empty_orbital": {"eV": 0.88, "percent_on_the_guest": 1}}}}}, "structure": {"host": {"relaxed_in": "r²SCAN+rVV10", "relaxed_by": "our DFT code", "cell": {"a": 4.472, "c": 5.946}, "sites": [["Te", "3a", 0.2642, 0, "1/3"]], "starting_structure": "a measured one from the Crystallography Open Database"}, "defect_in_r²SCAN+rVV10": {"supercell_vectors_Å": [[-13.417, 0.0, 0.0], [-6.708, -11.619, 0.0], [-6.708, 3.873, 11.891]], "the_16_nearest_atoms_from_the_guest_by_charge_Å": {"0": [["Te", -0.79, -0.93, -1.62], ["Te", -0.85, 0.88, 1.62], ["Te", -3.49, -0.05, -0.02], ["Te", 1.56, 2.87, -2.02], ["Te", 1.56, -2.97, 1.97], ["Te", -1.17, 3.83, -0.08], ["Te", -1.19, -3.9, 0.03], ["Te", -0.87, -1.13, 3.83], ["Te", -0.82, 1.05, -3.88], ["Te", 3.7, -1.06, -1.94], ["Te", 3.78, 0.97, 1.91], ["Te", -3.01, 2.76, -2.02], ["Te", -3.0, -2.88, 1.94], ["Te", 1.5, 2.78, 3.9], ["Te", 3.32, 3.9, -0.03], ["Te", 1.54, -2.9, -3.96]], "-2": [["Te", -1.34, 1.1, 0.81], ["Te", 0.42, -2.08, 0.86], ["Te", 2.95, 1.47, 0.79], ["Te", -1.56, -0.64, -2.99], ["Te", -1.76, -0.66, 3.0], ["Te", 2.76, -0.6, 2.82], ["Te", 2.22, -3.24, -1.05], ["Te", -2.08, -3.36, -1.1], ["Te", -4.0, 0.34, -1.14], ["Te", 2.78, -0.56, -3.08], ["Te", 0.56, 3.1, 2.81], ["Te", 0.57, 3.18, -3.12], ["Te", -3.88, -2.41, 0.86], ["Te", 4.7, 0.43, -1.13], ["Te", -2.1, 4.27, -1.1], ["Te", 0.11, 0.43, 4.98]]}}}, "notes": {"on all the methods": ["Charges from +2 to −2 were calculated, in a supercell of 54 atoms whose images lie 13.4 Å apart. There, at one mean-value k-point, away from Γ, VASP relaxed 64 defect structures with PBEsol, and then, with r²SCAN+rVV10, the best at each charge that the defect held. A relaxation stops, often at its first step in the second functional, once it is predicted to gain under 4 meV more in the first or 8 meV in the second (16 after its first step), and that gain is counted. One that runs out of steps may have up to 50 meV left. The size correction (after Kumagai and Oba) uses a static permittivity of 37 to 52 by axis. Across a direct gap of only 0.37 eV that permittivity may be too large, and so the correction too small. It may also be unconverged. Of the structures in PBEsol, 36 began from random distortions, at charges of 0, −1 and −2. Where PBEsol left other forms near the best there, the lowest few were relaxed in r²SCAN+rVV10 too. Last, three in PBEsol began from the best structure of a nearby charge. That stage, with its finds carried to nearby charges, lowered the first supercell's own state by 0.13 eV at −1. Since the first supercell's size can decide between close structures, one more of them, at a charge of −2, was relaxed in r²SCAN+rVV10 in a larger one too. No clearly lower state came of that.", "That near the conduction-band bottom, and at so high a charge, (0/−2) may not lie in the gap at all, given the error of the correction for the cell's size.", "Only the nearest neighbours are listed, so longer bonds may be left out.", "Every value leaves out spin–orbit coupling, which in r²SCAN+rVV10 narrows the host's gap by 0.18 eV (56%).", "The host was relaxed with its symmetry kept. On a coarser k-mesh that both codes took, VASP's gap with the supercell's PAW files differs from our DFT code's in HSE06 by −0.056 eV (−9.1%), and in DD-RSH-CAM by −0.037 eV (−9.0%). The conduction-band bottom is set by our DFT code's gap, so depths below it from VASP's cells would change by as much against VASP's own.", "DD-RSH-CAM's share of exact exchange comes from the electronic permittivity in r²SCAN, and wasn't made self-consistent. Fitted to the screening in the random-phase approximation on r²SCAN's bands, its inverse range is 1.17 Å⁻¹.", "Spin–orbit coupling closes the host's gap in r²SCAN, or nearly does, and may invert its bands, so that gap's change may understate how far the edges move.", "The search can still miss a lower structure. In 91 settled defects of a random sample, twelve further random starting structures at each charge that they held lowered the least energy at some Fermi level by over 0.1 eV in 11, in r²SCAN's first supercell. The median of those falls was 0.4 eV (17% of the gap), and the largest 1.9 eV. Counting unstable charges too, 27 of 424 states fell by over 0.1 eV. This record's values include no such further random structures.", "At a charge of −1, the stage with random starts replaced the search's earlier state, for a gain of under 0.5 eV. That earlier state didn't go on to any larger supercell or hybrid, where it could be the lower. ", "To scale any error here, 0.1 eV is 16% of this crystal's gap in HSE06. The tests and other runs of ours that the methods' notes cite mostly used earlier builds of the programs."], "on r²SCAN+rVV10": ["Aligned by the mean electrostatic potential, HSE06's valence-band top lies 0.22 eV below r²SCAN+rVV10's, and its conduction-band bottom 0.10 eV above r²SCAN+rVV10's, whose gap is 0.29 eV with the supercell's settings. Unless it is said below, a deep level stays put while those edges move, so its depth changes by that edge's shift.", "With r²SCAN+rVV10, VASP also relaxed the states that are stable or nearly so in a larger supercell, of 117 atoms whose images lie 17.2 Å apart, and corrected them likewise. That changed their energies by −0.19 eV at 0, −0.18 eV at −1 and −0.18 eV at −2. In that cell they and the perfect crystal were last relaxed with four k-points in place of one, which by itself changed their energies by up to 0.03 eV. The results include those changes, while the structures and the relaxation that follows a capture are the first cell's. Any other charge takes the change of the nearest one that was repeated. Counting from the valence-band top, the first cell alone gave (0/−2) at 0.45 eV. A still larger cell might move the formation energy by up to as much again, either way.", "The level (0/−2) takes more than one electron at once (negative U), and there the charge −1 lies 0.16 eV higher.", "At a charge of 0, it has 2 Te at 2.03 Å, where Te had 2 Te at 2.85 Å, and lies 1.0 Å off the site. At a charge of −2, it has 2 Te at 1.91 to 2.29 Å, where Te had 2 Te at 2.85 Å (of which 1 Te is now 3.43 Å away), and lies 1.2 Å off the site.", "At a charge of −1 the defect can capture an electron from the conduction-band bottom, which frees 0.31 eV. The atoms then move, by 7.8 amu^½ Å in mass-weighted distance, and give 0.27 eV to phonons. Of that relaxation, 0.05 eV is the correction for the cell's size. The motion and its forces are only those within the cell. By the forces that set off that motion, the phonons' mean energy is 9 meV. Any error in HSE06's gap passes into these energies. This capture is at the level (−1/−2), 0.30 eV above the valence-band top and 0.31 eV below the conduction-band bottom. That isn't among the levels above, since the state at a charge of −1 misses being stable by 0.16 eV where it comes nearest. In that state, with one unpaired electron and 49% of the atoms' spin on two Te, it has 2 Te at 1.92 to 2.32 Å, where Te had 2 Te at 2.85 Å (of which 1 Te is now 3.24 Å away), and lies 1.2 Å off the site. In our tests of an earlier version of this method in GaN, emission peaks were 0.15 to 0.9 eV too low, or 4 to 26% of its gap. In r²SCAN+rVV10 a larger supercell with four k-points makes the relaxation energy 30% lower. If the defect's level is nearly degenerate, those four can hide a real Jahn–Teller distortion, and that cell's value may itself be too low. Neither cell's value is known to be right. This capture's own is the first cell's, so it and the distance, Huang–Rhys factor, barrier and emission that go with it can't be trusted. The zero-phonon line doesn't depend on it.", "O₂ is taken as no richer than at 1000 K and 1 bar, and all else is at 0 K.", "At a charge of +2 and +1, where it isn't stable, the last carriers may be the band's own, which only so small a cell holds near the defect.", "The chemical potentials rest on energies at 0 K in r²SCAN+rVV10, by our DFT code, of the elements, the host and any competing phases, each relaxed within its symmetry and searched for lower magnetic states in small cells. Those phases were picked from lists of known and predicted crystals by earlier calculations and learned potentials' estimates, so one may have been missed. Unmeasured cells that seem to be only the host with a little of the guest weren't counted."], "on HSE06": ["Our DFT code then relaxed the perfect cell and five of the defect's structures in HSE06, on the same lattice but without dispersion forces. The perfect cell's atoms moved by up to 0.04 Å, which gained 0.23 eV, and the defect's structures were given the same moves beforehand. The valence-band top and the gap of 0.61 eV are HSE06's by our DFT code for the crystal's own cell, whose atoms were relaxed likewise, but on a k-mesh and with its symmetry kept. That hardly changed the gap.", "At each structure's end our DFT code searched for a lower electronic state, with the net spin free. The atoms were held in that search, so it can miss a state that is lower only once they have moved. For the states that count it found none more than 0.03 eV lower.", "With r²SCAN+rVV10, VASP also relaxed the states that are stable or nearly so in a larger supercell, of 117 atoms whose images lie 17.2 Å apart, and corrected them likewise. That changed their energies by −0.19 eV at 0, −0.18 eV at −1 and −0.18 eV at −2. In that cell they and the perfect crystal were last relaxed with four k-points in place of one, which by itself changed their energies by up to 0.03 eV. HSE06 wasn't run in that cell, and its energies at those charges are given the same changes. Any other charge takes the change of the nearest one that was repeated.", "As the Fermi level rises through the gap, the defect's charge goes from 0 to −2. (0/−2) lies 0.51 eV above the valence-band top and 0.11 eV below the conduction-band bottom. It takes more than one electron at once (negative U), and there the charge −1 lies 0.20 eV higher. No positive state was found to be stable in the gap (though the crossing (+2/0) lies only 0.21 eV inside the valence band).", "Counting from the valence-band top, the study from r²SCAN+rVV10's energies, in the same gap, has (0/−2) at 0.46 eV.", "At a charge of 0, it has 2 Te at 2.01 Å, where Te had 2 Te at 2.81 Å, and lies 1.0 Å off the site. At a charge of −2, it has 1 Te at 1.89 Å, where Te had 2 Te at 2.81 Å (of which 1 Te is now 3.44 Å away), and lies 1.2 Å off the site.", "At a charge of +2 it can rearrange, but the best such structure that was found misses being stable by 0.42 eV where it comes nearest: it has 2 Te at 1.99 Å, where Te had 2 Te at 2.81 Å (of which 1 Te is now 5.04 Å away), and lies 1.7 Å off the site, and 2 Te atoms have moved 0.6 to 0.7 Å off their sites.", "The defect's own relaxation in HSE06 gained 0.15 eV at +2, 0.16 eV at +1, 0.04 eV at 0, 0.03 eV at −1 and 0.05 eV at −2.", "The following capture's numbers are only for information, and aren't settled, since one of its two states isn't counted as stable. At a charge of −2 the defect can capture a hole from the valence-band top, which frees 0.31 eV. The atoms then move, by 5.9 amu^½ Å in mass-weighted distance, and give 0.18 eV to phonons, so the emission peaks at 0.13 eV. By the forces that set off that motion, the phonons' mean energy is 13 meV, and so the Huang–Rhys factor is 14. That makes the band 0.11 eV wide at half its height in the cold, and 0.23 eV at 300 K. The two states' parabolas cross 0.03 eV up, which is the classical barrier to capture without light. Any error in HSE06's gap passes into these energies. This capture is at the level (−1/−2), 0.31 eV above the valence-band top and 0.30 eV below the conduction-band bottom. That isn't among the levels above, since the state at a charge of −1 misses being stable by 0.20 eV where it comes nearest. In that state, with one unpaired electron and 46% of the atoms' spin on one Te, it has 1 Te at 1.89 Å, where Te had 2 Te at 2.81 Å (of which 1 Te is now 3.25 Å away), and lies 1.1 Å off the site."], "on DD-RSH-CAM": ["Our DFT code then relaxed the perfect cell and five of the defect's structures in DD-RSH-CAM, on the same lattice but without dispersion forces. The perfect cell's atoms moved by up to 0.01 Å, which gained 0.03 eV, and the defect's structures were given the same moves beforehand. The valence-band top and the gap of 0.41 eV are DD-RSH-CAM's by our DFT code for the crystal's own cell, whose atoms were relaxed likewise, but on a k-mesh and with its symmetry kept. That hardly changed the gap. DD-RSH-CAM's share of exact exchange falls from 100% at short range to 3% at long range, which is the inverse of the crystal's electronic permittivity, and is half way between at 0.4 Å.", "At each structure's end our DFT code searched for a lower electronic state, with the net spin free. The atoms were held in that search, so it can miss a state that is lower only once they have moved. For the states that count it found none more than 0.03 eV lower.", "With r²SCAN+rVV10, VASP also relaxed the states that are stable or nearly so in a larger supercell, of 117 atoms whose images lie 17.2 Å apart, and corrected them likewise. That changed their energies by −0.19 eV at 0, −0.18 eV at −1 and −0.18 eV at −2. In that cell they and the perfect crystal were last relaxed with four k-points in place of one, which by itself changed their energies by up to 0.03 eV. DD-RSH-CAM wasn't run in that cell, and its energies at those charges are given the same changes. Any other charge takes the change of the nearest one that was repeated.", "As the Fermi level rises through the gap, the defect's charge goes from 0 to −2. (0/−2) lies 0.36 eV above the valence-band top and 0.05 eV below the conduction-band bottom. It takes more than one electron at once (negative U), and there the charge −1 lies 0.20 eV higher. No positive state was found to be stable in the gap (though the crossing (+2/0) lies only 0.29 eV inside the valence band).", "Counting from the valence-band top, the study from r²SCAN+rVV10's energies, in HSE06's gap of 0.6 eV, has (0/−2) at 0.46 eV. That puts (0/−2) 0.15 eV below HSE06's conduction-band bottom.", "At a charge of 0, it has 2 Te at 2.01 Å, where Te had 2 Te at 2.84 Å, and lies 1.0 Å off the site. At a charge of −2, it has 2 Te at 1.89 to 2.29 Å, where Te had 2 Te at 2.84 Å (of which 1 Te is now 3.47 Å away), and lies 1.2 Å off the site.", "At a charge of +2 it can rearrange, but the best such structure that was found misses being stable by 0.57 eV where it comes nearest: it has 2 Te at 1.96 to 1.99 Å, where Te had 2 Te at 2.84 Å (of which 1 Te is now 5.03 Å away), and lies 1.7 Å off the site, and 2 Te atoms have moved 0.6 to 0.7 Å off their sites.", "The defect's own relaxation in DD-RSH-CAM gained 0.08 eV at +2, 0.10 eV at +1, 0.03 eV at 0, 0.02 eV at −1 and 0.03 eV at −2.", "The following capture's numbers are only for information, and aren't settled, since one of its two states isn't counted as stable. At a charge of −1 the defect can capture an electron from the conduction-band bottom, which frees 0.26 eV. The atoms then move, by 6.5 amu^½ Å in mass-weighted distance, and give 0.27 eV to phonons, which is more than that, so it gives off no light. Of that relaxation, 0.05 eV is the correction for the cell's size. The motion and its forces are only those within the cell. By the forces that set off that motion, the phonons' mean energy is 11 meV, and so the Huang–Rhys factor is 24. The two states' parabolas cross 0.00 eV up, which is the classical barrier to capture without light. Any error in DD-RSH-CAM's gap passes into these energies. This capture is at the level (−1/−2), 0.16 eV above the valence-band top and 0.26 eV below the conduction-band bottom. That isn't among the levels above, since the state at a charge of −1 misses being stable by 0.20 eV where it comes nearest. In that state, with one unpaired electron and 41% of the atoms' spin on one Te, it has 1 Te at 1.90 Å, where Te had 2 Te at 2.84 Å (of which 1 Te is now 3.26 Å away), and lies 1.2 Å off the site."]}, "run_times": ["HSE06 single point, with a search for lower states, in our DFT code, 2 runs (54 atoms): 1,209 to 2,092 s each on 8 vCPUs (Intel Xeon).", "HSE06 relaxation, with a search for lower states, in our DFT code, 7 runs (54 atoms): 497 to 2,809 s each on 8 vCPUs (AMD EPYC, Intel Xeon).", "HSE06 band edges of the host in our DFT code, 2 runs (3 atoms): 18 to 67 s each on 16 vCPUs (AMD EPYC, Intel Xeon).", "HSE06 relaxation of the host's own cell in our DFT code (3 atoms): 12 s on 8 vCPUs (AMD EPYC).", "DD-RSH-CAM single point, with a search for lower states, in our DFT code, 2 runs (54 atoms): 362 to 1,422 s each on 8 vCPUs (AMD EPYC, Intel Xeon).", "DD-RSH-CAM relaxation, with a search for lower states, in our DFT code, 7 runs (54 atoms): 802 to 6,921 s each on 8 vCPUs (AMD EPYC, Intel Xeon).", "DD-RSH-CAM band edges of the host in our DFT code, 2 runs (3 atoms): 42 to 87 s each on 16 vCPUs (AMD EPYC, Intel Xeon).", "DD-RSH-CAM relaxation of the host's own cell in our DFT code (3 atoms): 31 s on 8 vCPUs (Intel Xeon).", "HSE06 single point of a reference in our DFT code, 2 runs (2 to 3 atoms): 10 to 43 s each on 8 vCPUs (AMD EPYC).", "r²SCAN+rVV10 single point, with a search for lower states, in our DFT code, 3 runs (54 atoms): 78 to 186 s each on 8 vCPUs (AMD EPYC, Intel Xeon).", "r²SCAN+rVV10 single point of a reference in our DFT code, 2 runs (2 to 3 atoms): 9 to 19 s each on 8 vCPUs (AMD EPYC)."]}